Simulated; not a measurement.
{"formula": "VSnSb", "space_group": "Fddd", "property": "electric field gradients and quadrupole couplings", "method": {"name": "r²SCAN", "program": "dft", "known_error": "In our tests on 74 crystals, none a known magnet or with a U, 83 quadrupole couplings lay typically 10% from the measured ones, but small ones can be far off, and in four salts with nearly degenerate d orbitals Fe's Mössbauer splittings were mostly 1.6 to 3 times too large."}, "notes": ["The gradients are for atoms at rest. Vzz is the tensor's principal value of largest size. A coupling is the size of eQVzz/h, for the isotope's tabulated quadrupole moment Q (Stone, IAEA, INDC(NDS)-0833, 2021).", "Spin–orbit coupling is left out, which can move the gradients at and beside Sn and Sb. In our tests it moved some heavy elements' by next to nothing, and Bi's in Bi₂Se₃ by over half.", "The gradients are those of the magnetic state, whose order, uneven filling of the orbitals or slight distortion can give a site a gradient or an asymmetry that the structure's symmetry forbids. Where it makes a site's atoms differ, the largest is given. An NQR line leaves out the hyperfine field of that order, which would split it.", "The remaining notes are on the crystal's structure and ground state.", "r²SCAN puts grey tin, the reference for Sn, about 0.1 eV per atom too far below white tin, the metal (against the real difference in Mehl et al., arXiv:2010.07168). So a metal's formation energy can be about 0.1 eV too high for each Sn atom, as our fit to measured intermetallics also finds, with a wide scatter. That changes its energy above the hull only where elemental Sn is a competing phase."], "caution": "Some of these results are doubtful; see the notes after them.", "structure": {"origin_choice": 2, "cell": {"a": 5.58, "b": 9.558, "c": 18.32}, "sites": [["V", "16g", 0.125, 0.125, 0.2517], ["Sn", "16g", 0.125, 0.125, 0.5452], ["Sb", "16f", 0.125, 0.289, 0.125]], "relaxed_in": "r²SCAN", "starting_structure": "a calculated one from the Open Quantum Materials Database"}, "values": {"sites": {"V": {"Vzz_1e21_V_per_m2": -2.91, "asymmetry": 0.05, "isotope": "51V", "quadrupole_coupling_size_MHz": 3.66, "highest_NQR_line_MHz": 0.784}, "Sn": {"Vzz_1e21_V_per_m2": -14.5, "asymmetry": 0.43}, "Sb": {"Vzz_1e21_V_per_m2": -22.9, "asymmetry": 0.38, "Vzz_axis": "at 27° to its shortest bond (to V)", "isotope": "121Sb", "quadrupole_coupling_size_MHz": 301, "highest_NQR_line_MHz": 87.8}}}, "ground_state": {"method": "r²SCAN", "program": "dft", "energy_above_hull_meV_per_atom": 138, "magnetic_order": "antiferromagnetic"}, "notes_on_the_results": {"notes": ["By Löwdin's projections, Sb's p orbital along the axis of Vzz holds 1.25 electrons, and the two across it 1.04 each on average. These counts move charge from anions to cations, so they compare only between sites with like neighbours, and to about 0.03 electron. In our tests such counts followed large changes of a gradient, but not always those of about 10%.", "At V and Sn, a coarser mesh of k-points may change the gradient by up to a quarter, or by 0.04 × 10²¹ V/m² where it is small.", "The remaining notes are on the crystal's structure and ground state.", "Another structure of this formula, one from OQMD in space group Fddd too but with its atoms arranged differently, lies 47 meV per atom below the crystal.", "Only some starts reach its moments, and DFT often gives such a metal moments that the real one lacks, so this one's may not be real."]}, "run_times": {"this_property": ["r²SCAN single point with electric field gradients, 2 runs (12 atoms, spin-polarised): 1.8 min (384 k-points) and 2.8 min (768 k-points) on 16 vCPUs (Intel Xeon).", "r²SCAN single point (12 atoms, 384 k-points, spin-polarised): 2.1 min on 16 vCPUs (Intel Xeon).", "Together these used 1.8 vCPU-hours."]}}